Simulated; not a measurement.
{"film": "amorphous In–Ga oxide (In:Ga = 3:1)", "defect": "an oxygen vacancy", "method": "Plane-wave PAW DFT in VASP 6.6.1, with the potentials In_d, Ga_d_GW, Zn, O and H, at 450 eV, in a periodic amorphous cell of about 72 metal atoms, made self-consistent at the one k-point (¼, ¼, ¼). Each run begins with a rough one in PBEsol, which in a charged cell gives a BRMIX warning, as it starts from neutral atoms. Every run is a single point at a structure that r²SCAN relaxed in our DFT code, in a cell that a learned potential had quenched. A defect's structure is a minimum from a search about one site. It needn't be the lowest there, nor its charge the stable one. The cell has one defect for about 100 O, and a uniform background cancels any charge. Its O are matched to the perfect film's by the least movement, which also names any vacant site, and a distance from the defect is from the nearest of that site and its H. The O K edge is the absorption of X-rays by one O's 1s electron, in the dipole approximation, as the mean of three polarisations. The cell is made self-consistent, without spin, with a whole 1s electron or half of one taken from that O and from the cell, in the meta-GGA r²SCAN or LAK. With that density held, the empty levels are found at four special k-points. A line's energy is its level, plus the cost in total energy of the whole hole in the same functional, plus one constant for each method, which puts crystalline ZnO's highest peak at 537.6 eV, the median of seven published spectra, which span 1.1 eV. Lines are Gaussians, 1 eV wide at half height, and there are no vibrations or excitations of a second electron. Everything is for 528 to 548 eV. The edge is where the cross-section first reaches 0.25 Mb, the mean energy is weighted by it, and a peak is a maximum that stands out by 3% of the highest. An initial-state shift is the depth of r²SCAN's 1s level with no hole, less the mean in the perfect cell. For that, the levels of the half of the atoms that lie furthest from the defect are aligned with the perfect cell's. The O is the hydroxyl's, or at a vacancy the one within 4 Å whose level the vacancy changes most, up or down. It's compared with the O at the same site of the perfect film. A film's spectrum would be the mean over all its O. The initial-state shifts aren't corrected for the charged defect's periodic images or background. In, Ga and Zn count as bonded to O within 2.65, 2.35 and 2.5 Å, and to H within 2.45, 2.2 and 2.25, and H to O within 1.3.", "film's_making": "The film is modelled by 8 cubic, periodic and stoichiometric cells of 180 atoms, with no surface and no hydrogen of their own. A learned potential cooled each from a melt, at 10 K/ps from 1,900 to 700 K, at no pressure. r²SCAN relaxed the cells to zero pressure, though a cube keeps a shear stress of about 1 GPa, and aged them: it put a vacancy (neutral, and +2) or a proton at each O, or a hydride beside each metal atom, relaxed, undid that and relaxed again, and kept any form that was over 0.04 eV lower with no O–O or metal–metal bond. A wider search can still find lower ones. A sputtered or ALD film isn't made so, and its structure may differ.", "known_errors": "At three sites in r²SCAN with a whole hole, a 3×3×3 mesh in place of the four k-points changed the cross-section by 1% on average, and moved the edge and peaks by at most 0.1 eV, though a faint peak can come or go. No larger cell was tried, and no second code has repeated a spectrum.", "lab_check": "Six measured peaks of crystalline β-Ga₂O₃, In₂O₃ and Mg(OH)₂ were compared with our nearest ones. On the scale that we had fixed beforehand, from the highest peaks of ZnO and MgO, r²SCAN's with a whole hole were 1.0 eV off on average, or 30% of the peaks' spacing, which misses our bar of 15%. That matched different peaks of MgO, so after seeing the spectra we set the scale here on ZnO alone. On it the miss is 0.5 eV (15%) with a whole hole in either functional, which is no fresh test. Half a hole does as well on the oxides, but gives no separate first peak in the hydroxide. The heights weren't checked, and we found no measured spectrum of a film like these or of a defect.", "series": "O K edges: oxygen vacancies in amorphous In–Ga oxide (In:Ga = 3:1)", "cell": {"name": "cell 3, site 144, from a later search", "atoms_with_no_defect": "In54 Ga18 O108", "side_Å": 13.35, "film's_density_g/cm³": 6.51}, "charge": "+2", "metals_about_the_vacant_site_in_the_perfect_film": "In3Ga", "atoms_within_4_Å_of_the_defect_or_described_below,_by_their_numbers_in_this_cell,_xyz_in_Å": "the vacant site: 0.00 0.00 0.00; Ga 71: 1.62 0.43 -1.17; O 98: 0.33 1.84 -1.21; O 143: 1.88 -1.21 -0.12; In 40: 0.82 -1.28 1.76; O 96: -2.35 0.02 0.52; O 151: 0.22 0.50 2.50; In 37: -1.95 -1.73 -0.60; In 30: -1.37 1.62 1.86; O 162: -0.72 -2.50 1.15; O 92: 1.21 -0.39 -2.76; In 16: -2.43 1.62 -1.07; O 120: -2.16 -0.17 -2.28; O 111: -0.70 -3.17 -1.52; O 160: 3.27 1.20 -1.03; O 145: -2.19 2.90 0.53; O 154: 2.23 2.83 1.05; In 3: 0.91 -2.49 -2.77; In 35: 1.44 3.65 -0.69", "O": "atom 143", "is": "the most changed O within 4 Å", "neighbours_(and_how_many_O_each_metal_has)": "Ga at 1.96 Å (4 O), Ga at 1.97 Å (4 O), In at 2.17 Å (4 O)", "from_the_defect_Å": 2.24, "in_the_perfect_film": "Ga at 1.82 Å (4 O), In at 2.23 Å (5 O), In at 2.24 Å (5 O)", "moved_from_there_Å": 0.87, "initial-state_shift_in_r²SCAN_eV": 1.11, "of_which_the_change_from_the_perfect_film_eV": 0.86, "absorption_in_the_perfect_film": {"cross-section_in_Mb_at_every_0.5_eV_from_528_eV": {"r²SCAN, whole hole": "0.00 0.00 0.00 0.00 0.00 0.01 0.06 0.21 0.54 0.84 0.93 0.95 1.02 0.86 0.65 0.61 0.65 0.82 0.89 0.78 0.71 0.67 0.56 0.46 0.39 0.34 0.33 0.34 0.36 0.38 0.34 0.30 0.29 0.27 0.27 0.30 0.33 0.36 0.37 0.37 0.37", "r²SCAN, half a hole": "0.00 0.00 0.00 0.00 0.01 0.04 0.11 0.27 0.48 0.72 0.89 0.97 1.02 0.92 0.78 0.70 0.84 1.07 1.07 0.96 1.01 0.93 0.73 0.60 0.51 0.46 0.43 0.44 0.48 0.46 0.40 0.37 0.32 0.30 0.32 0.35 0.39 0.41 0.41 0.40 0.38", "LAK, whole hole": "0.00 0.00 0.00 0.00 0.00 0.01 0.06 0.23 0.58 0.87 0.93 0.93 0.99 0.84 0.64 0.60 0.62 0.79 0.84 0.73 0.68 0.65 0.54 0.44 0.37 0.33 0.33 0.33 0.35 0.36 0.33 0.30 0.29 0.27 0.27 0.30 0.33 0.36 0.37 0.36 0.36"}, "peaks_in_eV_(and_Mb)": {"r²SCAN, whole hole": "534.0 (1.02), 536.9 (0.90), 542.4 (0.38)", "r²SCAN, half a hole": "533.9 (1.02), 536.7 (1.10), 538.1 (1.01), 542.1 (0.48)", "LAK, whole hole": "533.9 (0.99), 536.8 (0.85), 542.4 (0.36)"}, "edge_eV": {"r²SCAN, whole hole": 531.57, "r²SCAN, half a hole": 531.46, "LAK, whole hole": 531.53}, "mean_energy_eV": {"r²SCAN, whole hole": 538.06, "r²SCAN, half a hole": 538.25, "LAK, whole hole": 538.03}}, "absorption_with_the_defect": {"cross-section_in_Mb_at_every_0.5_eV_from_528_eV": {"r²SCAN, whole hole": "0.00 0.00 0.00 0.00 0.00 0.00 0.02 0.07 0.29 0.71 1.08 1.16 1.15 1.10 0.84 0.71 0.82 0.81 0.70 0.64 0.58 0.49 0.43 0.38 0.39 0.43 0.46 0.44 0.39 0.38 0.40 0.39 0.38 0.36 0.34 0.31 0.29 0.34 0.37 0.37 0.37", "r²SCAN, half a hole": "0.00 0.00 0.00 0.00 0.00 0.01 0.04 0.15 0.37 0.64 0.82 0.88 1.06 1.27 1.18 1.11 1.06 0.95 0.91 0.87 0.78 0.65 0.54 0.49 0.51 0.54 0.57 0.53 0.50 0.51 0.51 0.48 0.43 0.39 0.36 0.33 0.36 0.39 0.39 0.40 0.43", "LAK, whole hole": "0.00 0.00 0.00 0.00 0.00 0.00 0.02 0.09 0.34 0.80 1.13 1.14 1.09 1.03 0.80 0.71 0.81 0.75 0.65 0.62 0.55 0.46 0.41 0.37 0.37 0.40 0.44 0.45 0.41 0.38 0.39 0.38 0.38 0.36 0.33 0.30 0.29 0.32 0.35 0.36 0.37"}, "peaks_in_eV_(and_Mb)": {"r²SCAN, whole hole": "533.4 (1.16), 536.2 (0.84), 541.1 (0.46)", "r²SCAN, half a hole": "534.5 (1.27), 541.0 (0.57)", "LAK, whole hole": "533.2 (1.17), 536.1 (0.81), 541.3 (0.46)"}, "edge_eV": {"r²SCAN, whole hole": 531.94, "r²SCAN, half a hole": 531.76, "LAK, whole hole": 531.87}, "mean_energy_eV": {"r²SCAN, whole hole": 538.17, "r²SCAN, half a hole": 538.36, "LAK, whole hole": 538.12}}, "change_from_the_perfect_film_eV": {"edge": {"r²SCAN, whole hole": 0.37, "r²SCAN, half a hole": 0.3, "LAK, whole hole": 0.34}, "mean energy": {"r²SCAN, whole hole": 0.11, "r²SCAN, half a hole": 0.11, "LAK, whole hole": 0.09}}, "run_times": ["r²SCAN ground state, with core levels and field gradients, in VASP, 2 runs (179 to 180 atoms): 659 to 660 s each on 16 vCPUs (Intel Xeon).", "r²SCAN single point with a core hole, and its absorption at that density, in VASP, 2 runs (179 to 180 atoms): 2,182 to 2,707 s each on 16 vCPUs (AMD EPYC, Intel Xeon).", "r²SCAN single point with half a core hole, and its absorption at that density, in VASP, 2 runs (179 to 180 atoms): 3,417 to 4,198 s each on 16 vCPUs (AMD EPYC).", "LAK single point with a core hole, and its absorption at that density, in VASP, 2 runs (179 to 180 atoms): 2,991 to 3,115 s each on 16 vCPUs (AMD EPYC).", "LAK ground state, with core levels and field gradients, in VASP, 2 runs (179 to 180 atoms): 690 to 967 s each on 16 vCPUs (AMD EPYC)."]}